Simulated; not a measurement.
{"formula": "La2YbNbO6", "space_group": "P2_1/c", "property": "relaxed structure and formation energy", "method": {"name": "r²SCAN", "program": "dft", "known_error": "On oxides and halides in our tests, it missed measured formation enthalpies by 0.07 eV per atom and volumes by 1% on average. Its competing phases and elements may have used any of our builds. Put on one zero, their energies agreed within 0.13 meV per atom in nine of ten, but about one magnetic run in fifty ended in another state."}, "notes": ["A learned potential took the relaxation's first steps, and DFT finished it. No distortion of lower symmetry was looked for, except any that an order of spins or orbitals brings, so the crystal may be unstable against one.", "The values with spin–orbit coupling rest on a further run, with no atom moved and the spins started along c. All the others leave it out.", "The hull is built from a list of measured and predicted phases of these elements, in the same method. Most of those were relaxed by a learned potential and then loosely by DFT, which in a few left the potential's cell as it was.", "In our tests the cohesive energies of 22 transition metals missed by 0.4 eV per atom on average, and a compound carries its elements' errors in proportion.", "A label such as O1 counts that element's sites, in the structure's order.", "The formation energy is relative to double hcp La, fcc Yb, bcc Nb and O₂ molecules.", "Our list of phases has no other structure of this formula, so none was compared.", "r²SCAN binds trivalent Yb too weakly, by about 0.6 eV for each Yb atom beyond its usual error, and divalent YbCl₂ by 0.4, in our tests against measurement.", "With spin–orbit coupling a gap in r²SCAN is usually too narrow, so it needn't be nearer the real one than the gap without.", "r²SCAN can choose the wrong magnetic order, or give one to a crystal that really has none."], "caution": "Some of these results are doubtful; see the notes after them.", "structure": {"cell": {"a": 5.808, "b": 5.919, "c": 10.06, "beta": 124.99}, "sites": [["La", "4e", 0.2647, 0.0613, 0.7518], ["Yb", "2a", 0, 0, 0], ["Nb", "2d", 0.5, 0, 0.5], ["O", "4e", 0.1489, 0.0332, 0.2626], ["O", "4e", 0.259, 0.681, 0.0533], ["O", "4e", 0.381, 0.2096, 0.0642]], "relaxed_in": "r²SCAN", "before_relaxation": {"source": "a calculated one from the Open Quantum Materials Database", "space_group": "P2_1/c", "cell": {"a": 5.764, "b": 5.906, "c": 10.01, "beta": 125.13}, "sites": [["La", "4e", 0.2663, 0.0651, 0.7514], ["Yb", "2a", 0, 0, 0], ["Nb", "2d", 0.5, 0, 0.5], ["O", "4e", 0.1442, 0.0355, 0.2624], ["O", "4e", 0.2591, 0.68, 0.055], ["O", "4e", 0.3855, 0.2087, 0.0671]]}}, "values": {"formation_energy_eV_per_atom": -3.375, "energy_above_hull_meV_per_atom": 68, "cohesive_energy_eV_per_atom": 6.71, "band_gap_eV": 0.15, "gap_is_direct": false, "least_direct_gap_eV": 0.22, "density_g_per_cm3": 7.5, "volume_Å3_per_atom": 14.17, "magnetic_order": "ferromagnetic", "kind_of_order_is_decided_in_this_method": false, "net_moment_μB_per_formula_unit": 1.0, "formation_energy_with_spin_orbit_eV_per_atom": -3.377, "band_gap_with_spin_orbit_eV": 0.0, "dimensions_of_bonding": 3, "is_polar": false, "nearest_neighbours_Å": {"Nb–O": 2.06, "Yb–O": 2.27, "La–O": 2.39}, "neighbours": {"La": "8 O at 2.39 to 2.94 Å [2 more O at 3.53 to 3.60 Å]", "Yb": "6 O (2 at 2.27 and 4 at 2.28 Å) [YbO₆ octahedron]", "Nb": "6 O (2 at 2.06, 2 at 2.08 and 2 at 2.09 Å) [NbO₆ octahedron]", "O1": "1 Nb at 2.08 Å, 1 Yb at 2.27 Å and 2 La at 2.39 and 2.51 Å", "O2": "1 Nb at 2.06 Å, 1 Yb at 2.28 Å and 3 La (1 at 2.44, 1 at 2.76 and 1 at 2.91 Å)", "O3": "1 Nb at 2.09 Å, 1 Yb at 2.28 Å and 3 La (1 at 2.42, 1 at 2.70 and 1 at 2.94 Å)"}, "shortest_distances_of_other_pairs_Å": {"La–Nb": 3.31, "La–Yb": 3.33}, "lowest_mixture_of_other_formulas": [{"formula": "La3NbO7", "space_group": "Pnma", "share_of_atoms": 0.44, "formation_energy_eV_per_atom": -3.578, "structure_is_from": "the Materials Project"}, {"formula": "Yb3NbO6", "space_group": "R-3", "share_of_atoms": 0.333, "formation_energy_eV_per_atom": -3.395, "structure_is_by_analogy": true}, {"formula": "La2O3", "space_group": "P-3m1", "share_of_atoms": 0.2, "formation_energy_eV_per_atom": -3.683, "structure_is_from": "the Materials Project"}, {"formula": "Nb", "share_of_atoms": 0.027}], "energy_above_that_mixture_meV_per_atom": 68}, "notes_on_the_results": {"notes": ["Through its 8 O, La shares faces with 1 Yb and 1 Nb, edges with 4 La, 2 Yb and 2 Nb, and corners with 6 La, 1 Yb and 1 Nb. Through its 6 O, Yb shares faces with 2 La, edges with 4 La, and corners with 2 La and 6 Nb. Through its 6 O, Nb shares faces with 2 La, edges with 4 La, and corners with 2 La and 6 Yb.", "The magnetic order is undecided, since the lowest states are too close to rank with confidence.", "The gap depends on the order: in r²SCAN and on the same k-points, another state, with opposed spins and no net moment, has a gap that is 0.17 eV wider.", "The band gap is indirect, from the zone-boundary point k = (0, 0.5, 0.5) to Γ. Both edges of the gap belong to the majority spin. The least direct gap within one spin lies at Γ. r²SCAN puts ytterbium's filled 4f states too high, so the real gap may be much wider than r²SCAN's. Here k is in the reciprocal axes of the conventional cell.", "With spin–orbit coupling any gap is at most 0.03 eV."]}, "run_times": {"relaxation_and_ground_state": ["The learned potential PET-MAD, first guess at the structure, which DFT may not use (20 atoms): 18 s on 4 vCPUs (AMD EPYC).", "r²SCAN single point, 2 runs (20 atoms): 20 s (48 k-points, light settings) and 30 s (36 k-points, spin-polarised) on 4 vCPUs (Intel Xeon).", "r²SCAN single point, 13 runs (spin-polarised): from 8 s (20 atoms, 48 k-points, light settings) to 97 s (40 atoms, 80 k-points) on 16 vCPUs (Intel Xeon), summing to 6.2 min.", "r²SCAN relaxation (20 atoms, 72 k-points, spin-polarised, 7 steps): 62 s on 16 vCPUs (Intel Xeon).", "r²SCAN single point with band energies, 3 runs (20 atoms, spin-polarised): from 18 s (48 k-points, bands at 16 k-points) to 54 s (160 k-points, bands at 19 k-points) on 16 vCPUs (Intel Xeon), summing to 2.1 min.", "r²SCAN+SOC single point with band energies (20 atoms, 48 k-points, bands at 16 k-points): 52 s on 16 vCPUs (Intel Xeon).", "Together these used 2.8 vCPU-hours."]}}